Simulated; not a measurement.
{"formula": "Ni2MnAl", "space_group": "I4/mmm", "property": "optical response and colour of a metal", "method": {"name": "r²SCAN", "program": "dft", "known_error": "In our tests on 21 metals, its reflectance near 633 nm missed the measured one by 4 percentage points in the median, but by 19 to 28 in copper, TiN and AuAl₂, and in an earlier test by 38 in VN."}, "notes": ["The spectrum is that of independent particles, without local fields or spin–orbit coupling. The free electrons' damping isn't calculated, but taken as 0.1 eV. The transitions between bands are smeared by 0.1 eV, and their lifetimes, which would smooth peaks and dips, are left out.", "A reflectance is a flat surface's at normal incidence, and the colour is that of its mirror reflection in daylight. They and ε are means over polarisations. The film is free-standing and has that mean ε, and the sunlight is AM1.5G. The sphere is far smaller than the wavelength, and a value for a range is a mean over photon energy.", "These are the figures of the magnetic order that is given, and can change much with that order. The plasma energy and colour can be far off if the moments are false.", "The lowest plasmon is taken as the first energy at which ε₁ rises through zero with an ε₂ under 2, or under 5 if that zero is sharp. The strongest peak of energy loss can lie far higher. Over 8 eV ε₁ often grazes zero, so the plasmon can be many eV wide, and another zero could have counted. Its energy hasn't been tested against measurement.", "The remaining notes are on the crystal's structure and ground state.", "r²SCAN can give a metal moments that are too large, or that the real one lacks, and can choose the wrong order."], "structure": {"cell": {"a": 3.958, "c": 6.121}, "sites": [["Ni", "4d", 0, 0.5, 0.25], ["Mn", "2a", 0, 0, 0], ["Al", "2b", 0, 0, 0.5]], "relaxed_in": "r²SCAN", "starting_structure": "a guess, made by putting other elements into another crystal's structure, and relaxing or resizing it with learned potentials"}, "values": {"unscreened_plasma_energy_of_free_electrons_eV": 6.81, "least_unscreened_plasma_energy_over_polarisations_eV": 6.29, "polarisation_of_plasmon_and_onset": "along c", "lowest_plasmon_eV": 16.37, "interband_onset_eV": null, "reflectance_percent": {"450 nm": 44, "550 nm": 45, "633 nm": 46, "650 nm": 47}, "permittivity_at_633_nm": {"ε1": 0.83, "ε2": 13}, "interband_ε2": {"0.5 eV": 8.1, "0.75 eV": 8.6, "1 eV": 7.2, "1.25 eV": 6.0, "1.5 eV": 8.1, "2 eV": 12, "3 eV": 8.7, "5 eV": 6.9}, "colour_CIELAB": {"L*": 73, "a*": -1, "b*": 3, "C*": 3}, "sunlight_absorbed_by_an_opaque_piece_percent": 40, "daylight_through_a_10_nm_film_percent": 34, "width_of_hyperbolic_range_eV": 0.0, "absorption_of_a_small_sphere_in_water_um2_per_um3": {"400 to 700 nm": 21, "700 to 1350 nm": 8.2}, "mean_interband_ε2_from_800_to_2500_nm": 7.4}, "ground_state": {"method": "r²SCAN", "program": "dft", "energy_above_hull_meV_per_atom": 0, "magnetic_order": "ferromagnetic"}, "notes_on_the_results": {"notes": ["The free electrons' plasma energy is 6.81 eV (6.3 across c and 7.7 along c). The plasmon is given for light polarised along c, where the crystal conducts best. That polarisation's ε₁ first rises through zero at 2.12 eV, but with an ε₂ of 7.7 that is too damped to count as a plasmon. The lowest zero that is sharp, or has little loss, is the plasmon at 16.37 eV.", "Up to 8 eV, the mean ε₂ of the transitions between bands has local peaks of 13 at 2.2 eV and 15 at 4.0 eV. For light polarised along c, the ε₂ of the transitions between bands is already over 1 at 0.3 eV, the lowest energy that is looked at, so no onset is given. A clear window, in which it stays under 1 just above the plasmon, is looked for only where the plasmon lies under 5 eV.", "At 633 nm, by axis, ε is 2.4 + 16i across c and −2.3 + 6.6i along c. Depending on the polarisation, it reflects 47% across c and 44% along c, a contrast of 3 points.", "Between 0.5 and 5 eV, a small sphere of it in water absorbs with its most prominent peak at 2.88 eV, where its cross-section for each volume is 28 μm² per μm³ and ε is 0.47 + 8.5i. By 5 eV that cross-section has risen further, to 75. The sphere's plasmon needs ε₁ near −3.5 and a small ε₂.", "From 2.22 eV to 2.84 eV, ε₁ is negative for one polarisation and positive for another, and that is the widest of several such stretches. But to count as hyperbolic it has to be larger in size than ε₂ in both, and no such range is 0.05 eV wide. Within that stretch it comes nearest at 2.72 eV, where ε is −1.0 + 11i across c and 1.3 + 11i along c."]}, "run_times": {"this_property": ["r²SCAN single point with independent-particle optics (4 atoms, 17×17×17 k-mesh, 63 bands, k·p interpolation between the k-points, spin-polarised): 2.0 min on 4 vCPUs (AMD EPYC)."]}}